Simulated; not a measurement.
{"formula": "Na2Fe(SO4)2·4H2O", "space_group": "P2_1/c", "property": "effective masses", "method": {"name": "r²SCAN+U without spin–orbit coupling or phonons, as the bare bands' conductivity masses, averaged over each edge's carriers at 300 K", "program": "The DFT code and BoltzTraP2 26.3.1", "known_error": "Our tests don't cover masses that fail their checks, or that are from a gap under 0.1 eV."}, "notes": ["Carrier masses, by BoltzTraP2 on the DFT code's bands in r²SCAN+U without spin–orbit coupling, whose gap is 3.67 eV. They are averaged over the carriers in all of a band edge's valleys at 300 K, with one relaxation time. Below, k is in the reciprocal axes of the conventional cell. The figures in these notes are only a guide, and aren't given as values.", "Values are capped at 50 mₑ. A heavier mass is only rough, and the interpolation's noise can make it far too light.", "These masses can depend strongly on the U, and with the same U two codes differed by a quarter in one of our tests. Real carriers in such a crystal may hop as small polarons, which are left out.", "The remaining notes are on the crystal's structure and ground state.", "In our tests on oxides, the gap in r²SCAN with a U missed measured ones by 0.5 eV on average, and was about as often too wide as too narrow.", "r²SCAN+U can choose the wrong magnetic order, or give one to a crystal that really has none."], "caution": "Some of these results are doubtful; see the notes after them.", "structure": {"cell": {"a": 5.493, "b": 8.238, "c": 11.145, "beta": 99.56}, "sites": [["Na", "4e", 0.1202, 0.0722, 0.3642], ["Fe", "2a", 0, 0, 0], ["H", "4e", 0.2239, 0.6372, 0.339], ["H", "4e", 0.233, 0.0524, 0.8133], ["H", "4e", 0.2456, 0.7209, 0.0156], ["H", "4e", 0.3302, 0.7034, 0.6414], ["S", "4e", 0.376, 0.2138, 0.6345], ["O", "4e", 0.1256, 0.5371, 0.331], ["O", "4e", 0.1833, 0.7189, 0.5798], ["O", "4e", 0.2102, 0.0861, 0.5777], ["O", "4e", 0.3211, 0.1291, 0.0703], ["O", "4e", 0.3532, 0.2319, 0.7654], ["O", "4e", 0.3615, 0.6725, 0.8713]], "relaxed_in": "r²SCAN+U (U = 2.5 eV on Fe)", "starting_structure": "a measured one from the Crystallography Open Database"}, "values": {"electron_mass_mₑ": null, "hole_mass_mₑ": null}, "ground_state": {"method": "r²SCAN+U", "program": "dft", "energy_above_hull_meV_per_atom": 0, "magnetic_order": "ferromagnetic", "kind_of_order_is_decided_in_this_method": false}, "notes_on_the_results": {"notes": ["Electrons, whose edge lies at the zone-boundary point k = (0.5, 0, 0): 150 mₑ along b, 320 along a and 520 normal to the ab plane, with a harmonic mean of 260. Their density-of-states mass, that of one band with both spins which would hold as many carriers as all their valleys do, is 17.8 mₑ. At the edge's own wavevector, the next band of its spin lies 0.02 eV higher. Among the states within 0.1 eV of the edge, that vertical distance falls to zero. The other spin's edge lies about 0.28 eV higher.", "Holes, whose edge lies at Γ: 790 mₑ along c, 1000 along b and 13000 normal to the bc plane, with a harmonic mean of 1300. Their band comes within 0.02 eV of that edge at the zone-boundary point k = (0.5, 0, 0), where the gap counts as direct. Their density-of-states mass, that of one band with both spins which would hold as many carriers as all their valleys do, is 23.9 mₑ. At the edge's own wavevector, the next band of its spin lies 0.01 eV lower. Among the states within 0.1 eV of the edge, that vertical distance falls to zero. The other spin's edge lies about 1.24 eV lower.", "These masses aren't settled, since they fail our usual checks: the holes' interpolated slopes are too far from the calculated ones.", "The remaining notes are on the crystal's structure and ground state.", "The magnetic order is undecided, since the lowest states are too close to rank with confidence."]}, "run_times": {"this_property": ["r²SCAN+U single point with band energies, 7 runs (50 atoms, 84 k-points, spin-polarised): from 32 s (bands at 5 k-points) to 3.5 min (bands at 320 k-points) on 16 vCPUs (AMD EPYC), summing to 12 min.", "BoltzTraP2, band interpolation and Boltzmann transport (50 atoms, 8 bands, 85 irreducible k-points): 3 s on 4 vCPUs (Intel Xeon).", "Together these used 3.1 vCPU-hours."]}}